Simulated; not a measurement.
{"formula": "Y12MgFe6", "space_group": "Im-3", "property": "magnetocrystalline anisotropy and orbital moments", "method": {"name": "r²SCAN with spin–orbit coupling, by second variation with a local stand-in for r²SCAN's exchange–correlation kernel in the spins' response", "program": "dft", "known_error": "We haven't tested its orbital moments against measurements."}, "notes": ["Orbital moments are means over a site's atoms, within atomic spheres, in second variation, and positive where parallel to the atom's spin.", "The finest k-mesh has 125 points, with 258 empty bands and a smearing of 0.1 eV.", "The remaining notes are on the crystal's structure and ground state.", "r²SCAN puts the magnetic metals Cr, Fe and Co too low in energy beside many of their compounds, so one that has been made can seem unstable, most of all where that element is among its competing phases.", "r²SCAN can give a metal moments that are too large, or that the real one lacks, and can choose the wrong order."], "structure": {"cell": {"a": 9.891}, "sites": [["Y", "24g", 0, 0.1936, 0.2983], ["Mg", "2a", 0, 0, 0], ["Fe", "12e", 0.1107, 0, 0.5]], "relaxed_in": "r²SCAN", "starting_structure": "a calculated one from the Alexandria database"}, "values": {"anisotropy_constant_MJ_per_m3": null, "spin_magnetisation_T": 0.2, "orbital_moments_μB": {"spins along a": {"Y": -0.003, "Fe": 0.039}}}, "ground_state": {"method": "r²SCAN", "program": "dft", "energy_above_hull_meV_per_atom": 94, "magnetic_order": "ferromagnetic"}, "notes_on_the_results": {"notes": ["Spin–orbit coupling is added to the collinear state by second variation. In r²SCAN the spin moments within atomic spheres are Y −0.15, Mg −0.03, Fe 2.25 μB.", "The crystal and its order are cubic, so to second order in the coupling no direction is favoured. The fourth-order constant that is left isn't calculated. In a metal it is usually some hundredths of a MJ/m³, but can be much more where an atom has a large orbital moment."]}, "run_times": {"this_property": ["r²SCAN single point with force-theorem magnetic anisotropy (19 atoms, 5×5×5 k-mesh, spin-polarised): 56 s on 16 vCPUs (AMD EPYC)."]}}